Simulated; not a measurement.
{"step": "AlFI2* → AlFI* + I*", "face": "RhAl(110)", "about": "Part of a network of reactions for the thermal atomic layer deposition of RhAl on itself. The slab was cut from the crystal at rev-vdW-DF2's lattice (a = 2.990 Å), and is 6.4 Å thick, with its lowest 50% of atoms held and Al and Rh outermost. In rev-vdW-DF2 it had the lowest surface energy of 8 endings of 5 low-index faces that aren't polar, each in its smallest cell, at chemical potentials midway between those of the film's equilibria with its two neighbouring solids. In rev-vdW-DF2's tests of this slab with Cl, CO and an adatom, a finer k-mesh than the energies' moved an energy of adsorption by up to 0.04 eV (2.3%), a wider cell (where the site was the same) by 0.009 eV (0.5%), and more held layers by 0.06 eV (3.7%), where the percentages are of those energies' mean size.", "method": "Plane-wave PAW DFT in our DFT code. rev-vdW-DF2 made the structures and vibrations, from starts that learned potentials proposed, and r²SCAN+rVV10, optB88-vdW and RPBE are single points on those structures. optB88-vdW is close kin to rev-vdW-DF2, so their agreement shows little, and RPBE has no dispersion, so it binds large fragments too weakly. A star marks what is adsorbed. Each fragment is alone in its cell on a clean face, where a film that grows is crowded and rough. Energies are electronic, with no zero-point energy unless they say so. The slab is Al32Rh32, with its lowest 32 atoms held, in a cell of 1.01 nm² by 22.5 Å, with a dipole correction. Its k-mesh is 2×2 shifted for structures and 3×3 for energies, which are extrapolated from a Gaussian smearing of 0.2 eV. Each energy had a search for lower electronic states. rev-vdW-DF2's also tested for a magnet, and the other methods have spin only where it found one. Wavenumbers are with the slab held still, so by the reduced mass the stretch of a bond to one of its atoms is too low, by up to about half where that atom is much the lighter. Reactants and products are each at their lowest found, and apart, from runs that aren't among those timed here. Free molecules and solids were relaxed in rev-vdW-DF2 too, in cells and meshes of their own, and each method has one cutoff for them and the slab. Atoms count as bonded within 1.22 times the sum of their covalent radii plus 0.1 Å, and hollows of different stacking aren't told apart.", "search": "The learned potential PET-MAD began 18 scans and 40 guesses with the bonds half made, and refined the lowest, which it also tried at 24 other places. Another learned potential climbed from 32 copies of the lowest tops. DFT tried 2 of the lowest paths, and a lower one may exist. Moves between sites and conformers are taken to be faster than the step. One calculator jumped between all these structures, which is the likely cause of any warning on its trajectory's energy.", "known_errors": ["Against 15 barriers of small molecules on Ru, Rh, Ir and NiAl, derived from measurements (three are those of functionals that match molecular beams, one of them RPBE), the mean absolute error was 0.41 eV (46% of the mean size) in rev-vdW-DF2, 0.50 (55%) in r²SCAN+rVV10, 0.35 (39%) in optB88-vdW and 0.16 (18%) in RPBE. On average rev-vdW-DF2 put the 7 from the gas 0.56 eV (77%) too low, the 5 splittings on the surface 0.29 eV (31%) too low and the 3 recombinations 0.28 eV (22%) too high. In rev-vdW-DF2, 29 differences between them of over 0.2 eV (0.87 on average) were 58% off, and 86% had the right sign. So rev-vdW-DF2 missed our pass mark (0.2 eV and 25%, with differences under 50% off and 85% right in sign). RPBE met it. Trends between faces are barely tested. No measured case had a halogen, a precursor or a large ligand, or was on Mo or a silicide.", "In all 26 whole reactions that were checked against tabulated enthalpies (of metal halides, carbonyls and RuO₄), all four methods put the way from the gaseous precursor to the film too far uphill, by a mean 1.6 to 1.9 eV a molecule (47% to 57% of the mean size). Their spread doesn't show this error, and how it's shared among the steps is unknown.", "A random 162 steps were searched again on PET-MAD alone, about three times as hard and from another seed. In rev-vdW-DF2 its top was over 0.1 eV lower (about 14% of a typical barrier) in 24, and that much higher in 11. Only 10 of the lower ones were converged saddles that lead to the products, and those were at most 0.5 eV lower.", "As a test of the program alone, VASP made r²SCAN+rVV10 single points on the same structures for 1099 steps of smaller fragments without spin. Its barriers differed from our DFT code's by a mean 0.004 eV (0.6% of their mean size), and by at most 0.03."], "outcome": "The top is a saddle that was converged on DFT's forces, with a negative curvature along its mode. DFT relaxations from its two sides gave the structures before and after it. Those could stop at 0.05 eV/Å, so either may be a shelf and no true minimum. The Al–I distance is already 3.41 Å in the minimum before this saddle, as such a bond is stretched in the reactant too.", "top_above_the_reactants_eV": {"r²SCAN+rVV10": 0.25, "optB88-vdW": 0.16, "RPBE": 0.14}, "top_above_the_free_molecule_eV": {"r²SCAN+rVV10": -3.23, "optB88-vdW": -2.84, "RPBE": -1.72, "signs": "agree"}, "reaction_energy_eV": {"rev-vdW-DF2": -0.03, "r²SCAN+rVV10": -0.02, "optB88-vdW": -0.07, "RPBE": -0.17, "range": "0.15 eV, of values near zero (0.05 eV without RPBE)", "signs": "too near zero to tell"}, "rates": {"about": "By transition-state theory, at kT/h over the highest in free energy of the top and the two sides, with no tunnelling, diffusion or count of equivalent paths. Where two fragments meet, a constant is per site, and is to be multiplied by both coverages. The adsorbate's atoms vibrate harmonically on a rigid slab, with imaginary modes and those under 50 cm⁻¹ raised to that, which understates the entropy of what is loosely bound.", "°C": [200, 300, 400], "forward": {"rev-vdW-DF2_zero_point_change_to_the_top_eV": -0.01, "rev-vdW-DF2_prefactor_over_the_top_at_300_°C_per_s": "3.8e+12", "log10_rate_constant_per_s": {"rev-vdW-DF2": [10.7, 11.0, 11.3], "r²SCAN+rVV10": [10.0, 10.5, 10.8], "optB88-vdW": [11.0, 11.3, 11.5], "RPBE": [11.2, 11.4, 11.6], "range": [1.2, 0.9, 0.8], "range_without_RPBE": [1.0, 0.8, 0.7]}}, "backward": {"rev-vdW-DF2_zero_point_change_to_the_top_eV": -0.01, "rev-vdW-DF2_prefactor_over_the_top_at_300_°C_per_s": "3.9e+12", "log10_rate_constant_per_s": {"rev-vdW-DF2": [10.4, 10.8, 11.1], "r²SCAN+rVV10": [9.9, 10.4, 10.7], "optB88-vdW": [10.3, 10.7, 11.0], "RPBE": [9.4, 9.9, 10.3], "range": [1.0, 0.9, 0.8], "range_without_RPBE": [0.5, 0.4, 0.4]}}, "from_the_gas": {"about": "Of an ideal gas that is trapped at every collision, and then either leaves or takes this step, on 15 sites a nm².", "collisions_per_site_and_s_at_10_Pa": [4700.0, 4200.0, 3900.0], "log10_chance_per_collision": {"rev-vdW-DF2": [0.0, 0.0, 0.0], "r²SCAN+rVV10": [0.0, 0.0, 0.0], "optB88-vdW": [0.0, 0.0, 0.0], "RPBE": [0.0, 0.0, 0.0], "range": [0.0, 0.0, 0.0], "range_without_RPBE": [0.0, 0.0, 0.0]}}}, "in_rev-vdW-DF2": {"apart": {"AlFI2*": "Al to 2 Al and 2 Rh; I to 1 Al and 2 Rh (×2)", "AlFI*": "Al to 1 Rh; I to 1 Rh", "I*": "I to 1 Al and 2 Rh"}, "along_the_path": {"before": {"eV_against_the_top_on_the_structures_mesh": -0.15, "parting_Al1–I3_Å": 3.41, "bonded": "Al to 2 Al and 2 Rh; I to 1 Al and 2 Rh (×2)"}, "top": {"eV_against_the_top_on_the_structures_mesh": 0.0, "parting_Al1–I3_Å": 3.92, "bonded": "Al to 2 Al and 2 Rh; I to 1 Al and 2 Rh; I to 1 Rh"}, "after": {"eV_against_the_top_on_the_structures_mesh": -0.21, "parting_Al1–I3_Å": 4.85, "bonded": "Al to 1 Rh; I to 1 Al and 2 Rh; I to 1 Rh"}}, "at_the_top": {"bonds_to_the_slab_Å": {"Al1–Rh(s)": [2.32, 3.01], "Al1–Al(s)": [3.05, 3.08], "I3–Rh(s)": [2.76, 2.88], "I3–Al(s)": [2.89], "I4–Rh(s)": [2.78]}, "own_bonds_Å": {"Al1–F2": 1.66, "Al1–I4": 2.96}, "bader_charge_e": 0.23, "bader_charges_e": {"Al1": 1.81, "F2": -0.88, "I3": -0.3, "I4": -0.39}, "work_function_eV": {"clean": 5.05, "with_it": 5.26}, "d_band_centre_of_the_bonded_atoms_when_clean_eV": -1.61, "largest_move_of_a_slab_atom_Å": 0.16, "wavenumbers_cm-1": "71i 17 37 48 57 61 101 114 134 144 244 826", "structure_Å": "Al1 0.00 0.00 2.01; F2 0.32 0.47 3.56; I3 1.90 3.42 2.27; I4 -1.66 -2.39 2.58; Al(s) -1.37 1.86 -0.04; Al(s) 2.18 -0.65 -0.03; Rh(s) 1.29 1.80 -0.03; Rh(s) -0.43 -0.56 -0.20; Al(s) 0.34 4.31 0.01; Rh(s) 3.00 4.19 -0.13; Rh(s) -2.13 -2.97 -0.09"}}, "notes": ["No barrier was sought between the gas and its adsorbed state."], "doubts": ["Some of these results are doubtful; see the notes after them."], "notes_on_the_results": {"doubts": ["AlFI2* is 0.54 eV higher in rev-vdW-DF2 in the lowest pose found with no bond past the usual limit.", "AlFI* has a pose 0.37 eV lower in rev-vdW-DF2 that counts as broken, though its Al–I distance is only 3.50 Å, so its energy depends on where a bond is taken to end."]}, "run_times": ["a search for a fragment's poses with the learned potential PET-MAD (68 atoms): 443 s on 16 vCPUs (Intel Xeon).", "a search for a step's saddles with the learned potential PET-MAD (68 atoms): 371 s on 16 vCPUs (AMD EPYC).", "rev-vdW-DF2 search for a saddle and its ends in our DFT code, with the learned potential PET-MAD choosing the steps, 4 runs (68 atoms): 124 to 889 s each on 16 vCPUs (AMD EPYC, Intel Xeon).", "rev-vdW-DF2 relaxation of a slab in our DFT code (64 atoms): 21 s on 16 vCPUs (AMD EPYC).", "rev-vdW-DF2 single point on a slab in our DFT code, with a search for lower electronic states, 3 runs (64 to 68 atoms): 12 to 478 s each on 16 vCPUs (AMD EPYC, Intel Xeon).", "r²SCAN+rVV10 single point on a slab in our DFT code, with a search for lower electronic states, 2 runs (64 to 68 atoms): 55 to 146 s each on 16 vCPUs (AMD EPYC).", "optB88-vdW single point on a slab in our DFT code, with a search for lower electronic states, 2 runs (64 to 68 atoms): 19 to 31 s each on 16 vCPUs (AMD EPYC).", "RPBE single point on a slab in our DFT code, with a search for lower electronic states, 2 runs (64 to 68 atoms): 16 to 24 s each on 16 vCPUs (AMD EPYC).", "searches for saddles and their ends with a learned potential, and not DFT (68 atoms): 14 s on one shared H100.", "rev-vdW-DF2 force constants of an adsorbate by finite differences in our DFT code (68 atoms): 352 s on 16 vCPUs (Intel Xeon)."]}